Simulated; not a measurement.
{"formula": "Ca4Hf4O11", "space_group": "Pm", "property": "refractive index and optical absorption", "method": {"name": "r²SCAN by independent particles, moved to HSE06's gap, without excitons, local fields, phonons or spin–orbit coupling", "program": "dft", "known_error": "In our tests on 54 crystals with direct gaps over 1.2 eV, it missed the refractive index measured below the gap by 3% on average, while Abbe numbers were about a quarter too high, and absorption near the edge was often only half the measured."}, "notes": ["The onsets share the error of HSE06's gap. In our tests on 150 semiconductors to which it gave 1 to 4 eV, HSE06 missed the measured gap by 0.3 eV on average, and was up to about 1 eV too narrow in ionic ones.", "Coordinates of k are in the reciprocal axes of the conventional cell."], "values": {"refractive_index_at_long_wavelengths": 2.2, "electronic_permittivity": 4.83, "refractive_index_at_589_nm": 2.41, "refractive_index_at_589_nm_by_polarisation": {"at 43° from a": 2.31, "along b": 2.45, "at 43° from c": 2.49}, "birefringence_at_long_wavelengths": 0.053, "birefringence_at_589_nm": 0.188, "abbe_number": null, "onset_of_direct_absorption_at_1_per_μm_eV": 1.55, "onset_above_band_gap_eV": 0.03, "onset_of_direct_absorption_at_10_per_μm_eV": 2.38, "direct_absorption_at_589_nm_per_μm": 5.7, "efficiency_of_an_ideal_solar_cell_0.5_μm_thick_by_direct_absorption_percent": 29.6}, "structure": {"cell": {"a": 5.575, "b": 7.962, "c": 5.728, "beta": 89.97}, "sites": [["Ca", "1a", 0, 0, 0], ["Ca", "1a", 0.4799, 0, 0.4953], ["Ca", "1b", 0.4967, 0.5, 0.5778], ["Ca", "1b", 0.9656, 0.5, 0.0968], ["Hf", "2c", 0.4896, 0.2503, 0.0442], ["Hf", "2c", 0.989, 0.2503, 0.547], ["O", "1a", 0.5932, 0, 0.0866], ["O", "1a", 0.8892, 0, 0.5868], ["O", "1b", 0.0859, 0.5, 0.5077], ["O", "2c", 0.1902, 0.1968, 0.2475], ["O", "2c", 0.293, 0.1988, 0.7482], ["O", "2c", 0.69, 0.2998, 0.344], ["O", "2c", 0.789, 0.3025, 0.8454]], "relaxed_in": "r²SCAN", "starting_structure": "a calculated one from the Open Quantum Materials Database"}, "ground_state": {"method": "r²SCAN", "program": "dft", "energy_above_hull_meV_per_atom": 68, "magnetic_order": "none"}, "notes_on_the_results": {"notes": ["Every transition is moved up by 0.59 eV, which makes the least direct gap 1.52 eV, as in HSE06. That is also its band gap.", "The transition across r²SCAN's least direct gap, at the zone-boundary point k = (0.5, 0.5, 0.5), is weak: its Kane energy 2|p|²/m is 0.52 eV, as a mean over polarisations. The first transition at that point whose mean Kane energy is 1 eV or more lies 1.42 eV higher.", "Some polarisation reaches 1 per μm at 1.52 eV, and at 2.09 eV all of them do, a spread of 0.57 eV. The first polarisation lies at 44° from a and the last along b, 90° apart.", "Up to 9 eV, the mean ε₂, smoothed, has peaks of 2.1 at 3.0 eV, 1.1 at 4.0 eV, 1.1 at 4.6 eV and 5.3 at 7.6 eV.", "Light of 589 nm lies above the direct gap, so the index there is the real part of a complex one, which we haven't tested and which can change fast with the wavelength. The mean index doesn't rise from 656 nm to 486, where it is 2.41 and 2.23, so it has no Abbe number.", "Sunlight (AM1.5G) offers 28.4 mA/cm² above the band gap of 1.52 eV, of which a film 500 nm thick on a mirror, with no reflection at its front, absorbs 26.4. With only the radiative loss of a perfect absorber with that gap, a film's efficiency would be 29.6%.", "The remaining notes are on the crystal's structure and ground state.", "At its size, the gap in r²SCAN is typically 20 to 40% too narrow, by our tests, and can be under half the real one."]}, "run_times": {"this_property": ["HSE06 single point (19 atoms, 64 k-points): 50 s on 16 vCPUs (AMD EPYC).", "r²SCAN single point with independent-particle optics, 2 runs (19 atoms, 144 k-points): 34 s (1 k-point for the optics, 65 empty bands) and 7.4 min (96 empty bands) on 16 vCPUs (AMD EPYC).", "Together these used 2.3 vCPU-hours."]}}